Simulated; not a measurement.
{"formula": "Pt6AuAl", "space_group": "P4/mmm", "property": "orbital make-up of the electronic states", "method": {"name": "r²SCAN, with Löwdin's projections of the states", "program": "our DFT code", "known_error": "In our tests on 61 crystals, our DFT code and VASP agreed within 0.05 eV on a centre and 1 point on a share nine times in ten, but another choice of orbitals often changes a share by 10 to 60% of itself, and typically moves a centre by 0.1 eV, or by 0.3 for an early metal's d and 0.7 for a metal's p."}, "notes": ["Our DFT code projects the states on free atoms' orbitals, made orthogonal by Löwdin's method, and our own script averages over energy, so counts and shares are approximate.", "A shell's centre is the mean energy of the middle 80% of its filled states, over all its element's atoms, and its marks are the means around their 10% and 90% points. Its count includes its share of the bonds, so a formally empty shell has one too.", "Energies are from the Fermi level, and states are counted down to −12 eV, or −17 for Al 3p. A shell may have gaps between its marks, so its centre is a mean and needn't be a level. Weight in a distant band can pull a mark far out, and the centre too.", "Densities of states are of both spins, and are converged to about 5%, except beside narrow peaks and in dips. Those at the Fermi level are averaged over about 0.1 eV, so beside a steep edge they take in its tail.", "The rest of the states lies in shells that aren't named, such as most elements' outer s, or in no orbital, as between the atoms. Most metals' empty p shells aren't projected on, so their neighbours' counts and shares take in part of that weight.", "These states are calculated without spin–orbit coupling, which would split Au 5d and Pt 5d."], "values": {"filled_shells": {"Pt 5d": {"electrons_per_atom": 9.0, "centre_eV": -3.37, "lower_mark_eV": -6.1, "upper_mark_eV": -0.9}, "Au 5d": {"electrons_per_atom": 9.6, "centre_eV": -4.45, "lower_mark_eV": -6.4, "upper_mark_eV": -1.5}, "Al 3p": {"electrons_per_atom": 2.1, "centre_eV": -5.1, "lower_mark_eV": -8.0, "upper_mark_eV": -1.8}}, "states_at_the_fermi_level_per_eV_per_atom": 1.01, "mean_states_per_eV_per_atom_in_ranges_from_the_fermi_level": {"−1.5 to 0 eV": 1.06, "−0.3 to 0 eV": 0.86, "0 to 0.3 eV": 0.85, "0 to 1.5 eV": 0.37}, "shares_at_the_fermi_level_percent": {"Pt 5d": 80, "Au 5d": 4, "Al 3p": 2, "the rest": 14}, "states_at_the_fermi_level_per_eV_per_atom_of_its_element": {"Pt 5d": 1.08, "Au 5d": 0.33, "Al 3p": 0.13}}, "structure": {"cell": {"a": 3.925, "c": 7.93}, "sites": [["Pt", "1a", 0, 0, 0], ["Pt", "1b", 0, 0, 0.5], ["Pt", "4i", 0, 0.5, 0.262], ["Au", "1c", 0.5, 0.5, 0], ["Al", "1d", 0.5, 0.5, 0.5]], "relaxed_in": "r²SCAN", "starting_structure": "a calculated one from the Alexandria database"}, "ground_state": {"method": "r²SCAN", "program": "our DFT code", "energy_above_hull_meV_per_atom": 44, "magnetic_order": "none"}, "notes_on_the_results": {"notes": ["Within 1.5 eV of the Fermi level the density of states, per eV and atom and averaged over about 0.1 eV, is highest (1.55) at −1.40 eV. Within 1.5 eV of the Fermi level it is lowest (0.13) at +1.40 eV."]}, "run_times": {"this_property": ["Our DFT code, r²SCAN single point with density of states (8 atoms, 405 k-points, 2,601-point k-mesh for the density of states): 14 s on 16 vCPUs (AMD EPYC)."]}}